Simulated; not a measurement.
{"title": "On fluorinated α-Al₂O₃(0001), with 15.3 F per nm², one Al atom takes 2 acac in exchange for the surface's halide", "sort": "ligand exchange", "process": "A model of a step in thermal atomic layer etching. Materials and reagents are varied systematically, so this pair needn't be a known or workable etch.", "surface": "fluorinated α-Al₂O₃(0001), with 15.3 F per nm². The reacting atom is one of the top Al atoms, chosen for its bonds to F. It starts with 3 O and 3 F as neighbours, of which no F is terminal.", "notation": "Each energy is that of its equation's right side less the left, so it's negative where energy is released. What isn't in square brackets is a gas. acac is acetylacetonate.", "series": [{"series": "On fluorides and fluorinated surfaces, a metal atom takes 2 acac in exchange for the surface's halide", "what_changes": "the surface", "here": "fluorinated α-Al₂O₃(0001), with 15.3 F per nm²"}, {"series": "On surfaces of Al₂O₃ that end in a halide, a metal atom takes 2 acac in exchange for the surface's halide", "what_changes": "the face or the site", "here": "fluorinated α-Al₂O₃(0001), with 15.3 F per nm²"}, {"series": "On fluorinated α-Al₂O₃(0001), with 15.3 F per nm², one Al atom takes 2 of an anionic ligand in exchange for the surface's halide", "what_changes": "the ligand", "here": "acac"}, {"series": "On fluorinated α-Al₂O₃(0001), with 15.3 F per nm², one Al atom takes one acac after another", "what_changes": "their number", "here": 2}], "method": {"slab": "The slab was cut from the bulk crystal, with 4 Al–O₃–Al layers, of which the lowest is held. Each outer Al and its three O were replaced by three F. Its back has the same ending, which is held too. For this record DFT relaxed all but the 28 held atoms of the slab's 126 (Al₄₂O₄₂F₄₂), in a periodic cell of 12.58 by 12.58 Å at 120° (1.37 nm²) that is 25 Å high.", "dft": "Plane-wave PAW DFT in our DFT code, with a cutoff of 570 eV (around which the plane waves fade out), the Γ point alone, Gaussian smearing of 0.02 eV and a dipole correction. Each gas is one molecule in a box, at the same cutoff. Structures were converged on r²SCAN+rVV10's own forces, to 0.03 eV/Å unless a doubt says otherwise, by our optimiser, in which a learned potential only chooses the next point. Each energy is then a single point with a search for lower electronic states, magnetic ones included. The values in HSE06-D3(BJ), rev-vdW-DF2, RPBE and ωB97M-V are such single points on r²SCAN+rVV10's structures, and not those methods' own minima or saddles. RPBE has no dispersion term, so can put a state that dispersion binds, as it does a large adsorbed molecule, far too high.", "search": "Each changed surface was searched with the potential PET-MAD-S 1.6, learned from r²SCAN without spin, with D3(BJ) added, in 144 to 480 relaxations from random starts, short hot dynamics, ligands placed anew and hops of anions. Only forms in which every ligand is whole and bonded to the reacting atom, and no other metal atom has moved by over 1.6 Å, were counted. Those counts include a deeper search, from new starts and with more moves of anions, for the surface with 2 acac on its Al atom and 2 F fewer and the surface without its Al atom and 3 F. The vacancy was also searched without the limit on moves, which gained 0.1 eV at most. More starts were then made from these states' forms and their relatives' (with other ligands, or more or fewer, on this slab or a like one), and most were first relaxed and ranked with a second learned potential. Such a start led DFT to the given form of [the surface with 1 acac on its Al atom and 1 F fewer]. This record's counts and times leave out that ranking, and the starts that weren't kept. Molecules' shapes and spins were searched with the learned potential OrbMol-v2. DFT relaxed the lowest one or few of each, and its own lowest is given. A lower form may exist."}, "known_errors": ["This sort missed our check against the temperatures at which chlorosilanes and TiCl₄ begin to etch fluoride powders, which tests only an order. Over 17 cases, the energy of an atom's whole removal from one flat face in r²SCAN+rVV10 put 28 of 38 like pairs (74%) in the measured order, where the mark was 75% and chance gives 50%. Those cases rest on seven slabs, and no other ligand or sort of surface was tested.", "A search with twice the effort and another seed led DFT to a form of one of the changed surfaces over 0.1 eV lower in 11 of 46 repeated cases (by up to 1.33 eV). Those repeats were made without any deeper search. On halides, slabs with 1.5 to 2.1 times the atoms changed 12 cases' energies by 0.076 eV on average (2.1% of their mean size), and by at most 0.22. VASP, on the same structures and where it found the same total moments, changed 26 cases' energies by 0.035 eV on average (1.3% of their mean size), and by at most 0.18. A finer k-mesh changed 24 cases' energies by 0.007 eV on average (0.2% of their mean size), and by at most 0.08.", "With two or more ligands on the atom, one search alone can miss a far lower form. ", "Molecules and crystals passed our check of the changes between like cases, against measured or tabulated enthalpies, which include the vibrations that these energies lack. r²SCAN+rVV10's mean errors, with their shares of the enthalpies' mean size, were 0.17 eV (5%) for 19 sublimations of halides, 0.10 eV (9%) for 13 gaseous dimers and adducts, 0.31 eV (33%) for 9 gas reactions that each exchange two to four F for Cl (half of it from InF₃ alone) and 0.33 eV (35%) for 4 reactions that form gaseous acetylacetonates. In the first two groups its values mostly lie above the enthalpies. On r²SCAN+rVV10's structures the four shares were 4, 8, 50 and 52% in HSE06-D3(BJ); 11, 10, 39 and 46% in rev-vdW-DF2; 43, 42, 41 and 53% in RPBE; 4, 5, 35 and 24% in ωB97M-V.", "Energies are electronic ones, extrapolated to no smearing, with no zero-point, thermal or entropy terms and no spin–orbit coupling. They hold for this slab and coverage, and the slab's size wasn't varied for this case.", "These are differences between minima. No barrier was calculated, nor any decomposition of the ligands, and each gas is the one written molecule, though some would condense or form larger ones."], "doubts": ["Its metal atoms are sixfold, under a closed layer of bridging F, so it's probably far less reactive than a rough fluorinated surface."], "values": [{"quantity": "energy to take up the last ligand from its acid", "definition": "[the surface with 1 acac on its Al atom and 1 F fewer] + Hacac → [the surface with 2 acac on its Al atom and 2 F fewer] + HF", "eV": {"r²SCAN+rVV10": 0.48, "HSE06-D3(BJ)": 0.38, "rev-vdW-DF2": 0.19, "RPBE": 0.08, "ωB97M-V": 0.41}, "agreement": "The 4 methods with dispersion agree on the sign, and span 0.29 eV, or 60% of r²SCAN+rVV10's value. RPBE, without dispersion, has the same sign as r²SCAN+rVV10."}, {"quantity": "energy for the atom to leave with its ligands", "definition": "[the surface with 2 acac on its Al atom and 2 F fewer] → [the surface without its Al atom and 3 F] + AlF(acac)₂", "eV": {"r²SCAN+rVV10": 2.06, "HSE06-D3(BJ)": 2.13, "rev-vdW-DF2": 1.76, "RPBE": 0.06, "ωB97M-V": 2.14}, "agreement": "The 4 methods with dispersion agree on the sign, and span 0.38 eV, or 18% of r²SCAN+rVV10's value. RPBE, without dispersion, has the same sign as r²SCAN+rVV10."}, {"quantity": "energy for the atom to leave as its plain halide", "definition": "[the starting surface] → [the surface without its Al atom and 3 F] + AlF₃", "eV": {"r²SCAN+rVV10": 4.86, "HSE06-D3(BJ)": 4.6, "rev-vdW-DF2": 4.01, "RPBE": 2.45, "ωB97M-V": 4.67}, "agreement": "The 4 methods with dispersion agree on the sign, and span 0.85 eV, or 17% of r²SCAN+rVV10's value. RPBE, without dispersion, has the same sign as r²SCAN+rVV10."}, {"quantity": "energy of the whole removal from this site", "definition": "[the starting surface] + 2 Hacac → [the surface without its Al atom and 3 F] + AlF(acac)₂ + 2 HF", "eV": {"r²SCAN+rVV10": 3.75, "HSE06-D3(BJ)": 3.5, "rev-vdW-DF2": 3.14, "RPBE": 1.93, "ωB97M-V": 3.49}, "agreement": "The 4 methods with dispersion agree on the sign, and span 0.61 eV, or 16% of r²SCAN+rVV10's value. RPBE, without dispersion, has the same sign as r²SCAN+rVV10."}, {"quantity": "energy to take up the last ligand from another reagent", "definition": "[the surface with 1 acac on its Al atom and 1 F fewer] + Sn(acac)₂ → [the surface with 2 acac on its Al atom and 2 F fewer] + SnF(acac)", "eV": {"r²SCAN+rVV10": 0.25, "HSE06-D3(BJ)": 0.15, "rev-vdW-DF2": -0.07, "RPBE": -0.49, "ωB97M-V": 0.26}, "agreement": "The 4 methods with dispersion disagree on the sign, and span 0.33 eV, or 132% of r²SCAN+rVV10's value. RPBE, without dispersion, has the opposite sign to r²SCAN+rVV10."}, {"quantity": "energy of the whole removal from this site by that reagent", "definition": "[the starting surface] + 2 Sn(acac)₂ → [the surface without its Al atom and 3 F] + AlF(acac)₂ + 2 SnF(acac)", "eV": {"r²SCAN+rVV10": 3.29, "HSE06-D3(BJ)": 3.05, "rev-vdW-DF2": 2.62, "RPBE": 0.8, "ωB97M-V": 3.19}, "agreement": "The 4 methods with dispersion agree on the sign, and span 0.67 eV, or 20% of r²SCAN+rVV10's value. RPBE, without dispersion, has the same sign as r²SCAN+rVV10."}], "notes": ["In the search for the surface with 2 acac on its Al atom and 2 F fewer, the learned potential met a form 0.56 eV below its own lowest, in which a ligand was no longer bonded to the reacting atom, and which DFT didn't calculate. That form was passed over, so the state may be metastable.", "With 2 acac, the Al atom has moved 3.1 Å from its site, and is already partly removed."], "states": {"about": "All of these are r²SCAN+rVV10's, unless a key names another method. An atom's number is its place in the cell, and a bonded neighbour is any atom within about 1.3 times the sum of the covalent radii. A slab's gap and edges are those of the whole thin slab at its k-points, surface states and underside included, so they aren't the material's own. Where a molecule has no bound empty level, its LUMO is a state of its box. The dipole is the whole cell's, and is positive where its positive end is on top. Numbers differ from state to state. Positions are those of the reacting atom, its ligands and their bonded neighbours, or of the atoms around a vacancy, with the vacuum along +z.", "each": [{"state": "the starting surface", "formula": "Al₄₂O₄₂F₄₂", "bonded_neighbours_Å": {"Al104": "F113 1.76, F116 1.76, F120 1.76, O79 1.92, O74 1.92, O73 1.92"}, "bonds_that_tie_it_to_the_surface_Å": {"Al104": [1.76, 1.76, 1.76, 1.92, 1.92, 1.92]}, "bader_charges_e": {"Al104": 2.62}, "gap_eV": {"r²SCAN+rVV10": 7.71, "HSE06-D3(BJ)": 8.7}, "band_edges_from_the_vacuum_eV": {"r²SCAN+rVV10": {"highest_filled": -9.32, "lowest_empty": -1.61}, "HSE06-D3(BJ)": {"highest_filled": -10.19, "lowest_empty": -1.5}}, "dipole_e_Å": -0.04, "positions_Å": "O73 1.11 0.96 10.24; O74 0.28 -1.44 10.24; O79 -1.39 0.48 10.24; Al104 0.00 0.00 11.48; F113 1.52 -0.31 12.31; F116 -1.03 -1.15 12.31; F120 -0.49 1.47 12.31"}, {"state": "the surface with 1 acac on its Al atom and 1 F fewer", "formula": "Al₄₂C₅H₇O₄₄F₄₁", "other_starts_relaxed_by_dft_lie_higher_by_eV": [0.42, 0.45, 0.54, 0.54], "bonded_neighbours_Å": {"Al104": "F119 1.76, F113 1.77, O126 1.80, O74 1.92, O79 1.93, O73 1.94"}, "bonds_that_tie_it_to_the_surface_Å": {"Al104": [1.76, 1.77, 1.92, 1.93, 1.94]}, "ligands'_bonds_to_metal_atoms_Å": ["acac: O126–Al96 1.91, O126–Al104 1.80"], "rise_from_its_starting_place_Å": 0.04, "bader_charges_e": {"Al104": 2.61, "O126": -1.46, "O132": -1.18, "sum over the ligands": -0.83}, "gap_eV": {"r²SCAN+rVV10": 3.51, "HSE06-D3(BJ)": 4.86}, "dipole_e_Å": -0.23}, {"state": "the surface with 2 acac on its Al atom and 2 F fewer", "formula": "Al₄₂C₁₀H₁₄O₄₆F₄₀", "other_starts_relaxed_by_dft_lie_higher_by_eV": [0.02, 0.23, 0.23], "bonded_neighbours_Å": {"Al104": "F118 1.76, O139 1.81, O131 1.82, O125 1.84, O145 1.85"}, "bonds_that_tie_it_to_the_surface_Å": {"Al104": [1.76]}, "ligands'_bonds_to_metal_atoms_Å": ["acac: O125–Al104 1.84, O131–Al104 1.82", "acac: O139–Al104 1.81, O145–Al104 1.85"], "rise_from_its_starting_place_Å": 2.77, "bader_charges_e": {"Al104": 2.61, "O125": -1.34, "O131": -1.36, "O139": -1.35, "O145": -1.34, "sum over the ligands": -1.66}, "gap_eV": {"r²SCAN+rVV10": 3.73, "HSE06-D3(BJ)": 4.57}, "band_edges_from_the_vacuum_eV": {"r²SCAN+rVV10": {"highest_filled": -5.97, "lowest_empty": -2.24}, "HSE06-D3(BJ)": {"highest_filled": -6.45, "lowest_empty": -1.88}}, "dipole_e_Å": 1.31, "positions_Å": "Al104 -0.29 1.40 14.25; F118 -0.48 1.55 12.50; O125 -1.27 2.88 14.73; C126 -2.48 2.99 15.10; C127 -3.02 4.37 15.22; C128 -3.29 1.88 15.38; C129 -2.81 0.58 15.25; C130 -3.68 -0.59 15.52; O131 -1.61 0.31 14.88; H132 -2.30 5.00 15.75; H133 -3.99 4.41 15.71; H134 -3.12 4.78 14.21; H135 -4.32 2.04 15.68; H136 -3.92 -1.07 14.57; H137 -4.61 -0.32 16.02; H138 -3.13 -1.33 16.12; O139 1.14 2.33 14.85; C140 2.30 1.94 15.23; C141 3.25 3.02 15.62; C142 2.66 0.60 15.28; C143 1.84 -0.40 14.75; C144 2.20 -1.84 14.88; O145 0.73 -0.14 14.16; H146 4.18 2.63 16.02; H147 2.77 3.68 16.35; H148 3.46 3.63 14.74; H149 3.63 0.32 15.68; H150 1.73 -2.22 15.79; H151 3.27 -1.99 14.96; H152 1.80 -2.40 14.04"}, {"state": "Hacac", "formula": "C₅H₈O₂", "bonded_neighbours_Å": {"H1": "O8 1.03"}, "bader_charges_e": {"H1": 0.65, "O8": -1.2}}, {"state": "HF", "formula": "HF", "bonded_neighbours_Å": {"H1": "F2 0.92"}, "bader_charges_e": {"H1": 0.72, "F2": -0.72}}, {"state": "the surface without its Al atom and 3 F", "formula": "Al₄₁O₄₂F₃₉", "bonded_neighbours_Å": {"O74": "Al96 1.75, Al70 1.79, Al62 1.88", "O79": "Al92 1.75, Al69 1.79, Al62 1.88", "O73": "Al95 1.75, Al67 1.79, Al62 1.88", "Al96": "O74 1.75, O78 1.82, O83 1.86, F112 1.85, F118 1.86", "Al92": "O79 1.75, O76 1.82, O82 1.86, F106 1.85, F116 1.86", "Al95": "O73 1.75, O81 1.82, O88 1.86, F115 1.85, F111 1.86", "F116": "Al103 1.78, Al92 1.86", "F111": "Al99 1.78, Al95 1.86"}, "gap_eV": {"r²SCAN+rVV10": 6.72, "HSE06-D3(BJ)": 7.78}, "dipole_e_Å": 0.28, "positions_Å": "O73 7.45 11.89 10.23; O74 6.58 9.39 10.23; O79 4.84 11.39 10.23; Al92 4.46 12.93 10.98; Al95 8.96 11.46 10.98; Al96 5.44 8.29 10.98; F111 8.82 12.80 12.26; F116 3.37 12.13 12.26"}, {"state": "AlF(acac)₂", "formula": "AlC₁₀H₁₄O₄F", "bonded_neighbours_Å": {"Al1": "F2 1.67, O23 1.83, O9 1.83, O17 1.88, O3 1.88"}, "bader_charges_e": {"Al1": 2.61, "F2": -0.88, "O3": -1.32, "O9": -1.35, "O17": -1.32, "O23": -1.35}, "homo_lumo_gap_eV": {"r²SCAN+rVV10": 3.81, "HSE06-D3(BJ)": 4.65}, "positions_Å": "Al1 11.21 10.45 8.78; F2 11.74 11.14 7.36; O3 9.68 9.68 7.99; C4 8.47 10.03 8.08; C5 7.51 9.33 7.17; C6 8.01 11.00 8.98; C7 8.88 11.64 9.86; C8 8.38 12.64 10.85; O9 10.15 11.43 9.89; H10 7.80 9.52 6.14; H11 7.59 8.25 7.33; H12 6.48 9.64 7.32; H13 6.96 11.24 9.02; H14 7.30 12.78 10.79; H15 8.65 12.31 11.86; H16 8.88 13.59 10.69; O17 12.66 11.11 9.79; C18 13.66 10.50 10.25; C19 14.74 11.35 10.85; C20 13.79 9.10 10.23; C21 12.79 8.29 9.71; C22 12.91 6.80 9.73; O23 11.71 8.74 9.18; H24 15.56 10.76 11.25; H25 14.31 11.97 11.64; H26 15.12 12.03 10.08; H27 14.67 8.64 10.65; H28 12.85 6.42 8.71; H29 12.06 6.38 10.28; H30 13.84 6.47 10.19"}, {"state": "AlF₃", "formula": "AlF₃", "bonded_neighbours_Å": {"Al1": "F4 1.63, F3 1.63, F2 1.63"}, "bader_charges_e": {"Al1": 2.6, "F4": -0.87}}, {"state": "Sn(acac)₂", "formula": "SnC₁₀H₁₄O₄", "bonded_neighbours_Å": {"Sn1": "O8 2.15, O22 2.15, O2 2.26, O16 2.26"}, "bader_charges_e": {"Sn1": 1.45, "O22": -1.25}}, {"state": "SnF(acac)", "formula": "SnC₅H₇O₂F", "bonded_neighbours_Å": {"Sn1": "F2 1.96, O9 2.13, O3 2.13"}, "bader_charges_e": {"Sn1": 1.44, "F2": -0.76, "O9": -1.25}}]}, "run_times": ["r²SCAN+rVV10 relaxation in our DFT code, with the learned potential PET-MAD choosing the steps, 12 runs (122 to 152 atoms): 31 to 143 s each on 16 vCPUs (AMD EPYC, AMD EPYC 9755, Intel Xeon).", "r²SCAN+rVV10 single point in our DFT code, with a search for lower electronic states, 12 runs (122 to 152 atoms): 44 to 195 s each on 16 vCPUs (AMD EPYC, AMD EPYC 9755, Intel Xeon).", "search for low forms with the learned potential PET-MAD and D3(BJ), 7 runs (122 to 152 atoms): 1,740 to 5,289 s each on 16 vCPUs (AMD EPYC, Intel Xeon).", "search for low forms with the learned potential PET-MAD and D3(BJ) (126 atoms): 1,660 s on 32 vCPUs (Intel Xeon).", "rev-vdW-DF2 single point in our DFT code, with a search for lower electronic states, 5 runs (122 to 152 atoms): 33 to 100 s each on 16 vCPUs (AMD EPYC, AMD EPYC 9755, Intel Xeon).", "RPBE single point in our DFT code, with a search for lower electronic states, 5 runs (122 to 152 atoms): 27 to 58 s each on 16 vCPUs (AMD EPYC, AMD EPYC 9755).", "HSE06-D3(BJ) single point in our DFT code, with a search for lower electronic states, 4 runs (122 to 152 atoms): 11 to 18 s each on one H200.", "ωB97M-V single point in our DFT code, with a search for lower electronic states, 4 runs (122 to 152 atoms): 25 to 36 s each on one H200.", "HSE06-D3(BJ) single point in our DFT code, with a search for lower electronic states (139 atoms): 16 s on one H100.", "ωB97M-V single point in our DFT code, with a search for lower electronic states (139 atoms): 31 s on one H100.", "search for a molecule's low forms with the learned potential OrbMol-v2, 6 runs (2 to 30 atoms): 16 to 932 s each on 8 vCPUs (AMD EPYC).", "r²SCAN+rVV10 relaxation of a molecule in our DFT code, with the learned potential OrbMol-v2 choosing the steps, 6 runs (2 to 30 atoms): 12 to 823 s each on 16 vCPUs (AMD EPYC).", "r²SCAN+rVV10 single point of a molecule in our DFT code, with a search for lower electronic states, 4 runs (2 to 16 atoms): 29 to 53 s each on 8 vCPUs (AMD EPYC).", "rev-vdW-DF2 single point of a molecule in our DFT code, with a search for lower electronic states, 4 runs (2 to 16 atoms): 18 to 34 s each on 8 vCPUs (AMD EPYC).", "RPBE single point of a molecule in our DFT code, with a search for lower electronic states, 4 runs (2 to 16 atoms): 9 to 20 s each on 8 vCPUs (AMD EPYC).", "HSE06-D3(BJ) single point of a molecule in our DFT code, with a search for lower electronic states, 4 runs (15 to 30 atoms): 13 to 19 s each on one H200.", "ωB97M-V single point of a molecule in our DFT code, with a search for lower electronic states, 4 runs (15 to 30 atoms): 21 to 32 s each on one H200.", "HSE06-D3(BJ) single point of a molecule in our DFT code, with a search for lower electronic states, 2 runs (2 to 4 atoms): 19 to 20 s each on 8 vCPUs (AMD EPYC).", "ωB97M-V single point of a molecule in our DFT code, with a search for lower electronic states, 2 runs (2 to 4 atoms): 63 to 66 s each on 8 vCPUs (AMD EPYC).", "r²SCAN+rVV10 single point of a molecule in our DFT code, with a search for lower electronic states, 2 runs (29 to 30 atoms): 47 to 77 s each on 16 vCPUs (AMD EPYC).", "rev-vdW-DF2 single point of a molecule in our DFT code, with a search for lower electronic states, 2 runs (29 to 30 atoms): 32 to 62 s each on 16 vCPUs (AMD EPYC).", "RPBE single point of a molecule in our DFT code, with a search for lower electronic states, 2 runs (29 to 30 atoms): 17 to 27 s each on 16 vCPUs (AMD EPYC)."]}